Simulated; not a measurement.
{"material": "amorphous P₀.₆Si₀.₄O₁.₆₇N₀.₄₂ on Si", "family": "amorphous insulators on silicon, germanium and other cubic channels", "design": {"channel": "Si", "host": "P", "guest": "Si", "share": 0.4, "nitrogen": 0.2}, "what": "band alignment of amorphous P₀.₆Si₀.₄O₁.₆₇N₀.₄₂ and Si(001), as the mean of 10 stacks", "method": "A stack is periodic, with two abrupt interfaces on Si(001), and has no native oxide, interlayer, hydrogen or fixed charge. The insulator has just enough extra anions to take the electrons of the faces' cut bonds. The insulator was melted and quenched between the faces by the learned potential PET-MAD, with every mass set to 25 u, under restraints that keep the channel whole, its back bonds free of anions, the anions apart and the film unpolarised. Then r²SCAN relaxed it for up to about eight steps at one k-point, with the channel's inner planes held, and lined up the two sides by the potentials at their atoms. The insulator's edges are medians over 4 cells of the glass alone, which PET-MAD quenched and r²SCAN relaxed. They are from PBE0 with 1/ε∞ of exact exchange, in one snapshot of PET-MAD's zero-point and 300 K vibrations. The channel's edges are HSE06's at r²SCAN's lattice, with the valence edge raised as spin–orbit coupling raises r²SCAN's. The code is our DFT code, but for the channel's lattice and spin–orbit shift and the glass's ε∞, which are VASP's. The optical permittivity is from r²SCAN in VASP.", "check_against_measurements": {"summary": "This method failed its check, against internal photoemission from one group on 12 channels and photoemission from seven groups on silicon. Between channels, a change in the insulator's conduction edge over the channel's valence edge was 0.68 eV off (root mean square), where 0.5 was allowed and predicting no change gives 0.70. A change of insulator was 0.69 eV off for electrons, against 0.64, and 0.87 for holes, against 0.92. Without silica, both were about twice as far off as predicting no change. Against internal photoemission, the conduction edges of insulators other than silica lay 0.5 eV too low on silicon, on average, and 0.5 eV too high on germanium. Barriers for holes were 0.7 eV too high on average, and Al₂O₃'s and HfO₂'s on silicon 0.9 to 2.3 eV too high. Nine of the alloy channels weren't compared, SiGe among them. The channel's gap, which the barrier for electrons subtracts, is unchecked, as are the density, the permittivity and the bonds.", "properties": {}}, "caveats": ["The potential feels no long-range field, and it sets where the ions near the interface end up, and so the interface's dipole. Melting eight pairs again in r²SCAN moved their mean barriers by up to 0.7 eV, and the standard errors leave that out.", "A stack has a gap if r²SCAN gives it over 0.3 eV at its one k-point. The others are averaged in, and the mean is unsound if they are the majority.", "By our own rule, a cell is partly crystallised if its cations' strongest Bragg peak is over half a perfect crystal's. Glassy ones have 0.15 to 0.4 of it, and some lie between.", "The hybrid's gaps of these glasses can miss those of real films by about 2 eV either way. Silica's is 9.9 eV against a measured 8.9 (Afanas'ev and Stesmans, 2000)."], "percent_of_stacks_with_a_gap": 20.0, "channel_gap_ev": 1.117, "values": {"electron_barrier_ev": null, "hole_barrier_ev": null, "insulator_gap_ev": 8.11, "density_g_cm3": 2.101, "optical_permittivity": 2.253}, "standard_errors_of_sampling": {"electron_barrier_ev": 0.279, "hole_barrier_ev": 0.297, "insulator_gap_ev": 0.147, "density_g_cm3": 0.09, "optical_permittivity": 0.067}, "standard_deviation_between_stacks_ev": 0.824, "with_the_glass_edges_from": {"r2scan": {"electron_barrier_ev": null, "hole_barrier_ev": null}, "hse06": {"electron_barrier_ev": null, "hole_barrier_ev": null}, "dielectric_dependent_pbe0_at_rest": {"electron_barrier_ev": null, "hole_barrier_ev": null}}, "partly_crystallised_but_counted_with_the_rest": {"stacks": "0 of 10", "cells_of_the_glass": "0 of 4"}, "definitions": "The barrier for holes is the channel's valence edge less the insulator's, and that for electrons is the insulator's conduction edge less the channel's. By our own rule, the glass's valence edge passes over one filled level for every 20 anions, which in oxides usually puts it 0.2 to 0.7 eV under the highest, and with nitrogen can put it further. Its conduction edge passes over up to as many empty levels that are spread over fewer than ten atoms.", "notes_on_the_results": {"why_null": "Most of this design's stacks have no gap, so charge can cross their interfaces and pin the line-up. The mean barriers are left null, as are those of each stack with no gap."}, "run_times": ["r²SCAN and HSE06 on the channel's crystal in our DFT code (8 atoms): 26 s on 16 vCPUs (Intel Xeon).", "melt, quench and vibrations of the glass with PET-MAD, 6 runs (114 atoms): 2,068 to 2,422 s each on 4 vCPUs (AMD EPYC).", "r²SCAN relaxation of the glass in our DFT code, 4 runs (114 atoms): 486 to 1,021 s each on 16 vCPUs (AMD EPYC, Intel Xeon).", "levels of the glass in our DFT code, once with HSE06 and twice with dielectric-dependent PBE0, 4 runs (114 atoms): 433 to 533 s each on 16 vCPUs (Intel Xeon).", "r²SCAN relaxation of the glass in our DFT code, with no result, 2 runs: 834 to 1,367 s each on 16 vCPUs (AMD EPYC, Intel Xeon).", "melt and quench of the insulator on the channel with PET-MAD, 10 runs (226 atoms): 649 to 1,453 s each on 16 vCPUs (AMD EPYC, Intel Xeon).", "r²SCAN relaxation of the stack in our DFT code, 10 runs (226 atoms): 111 to 513 s each on 16 vCPUs (AMD EPYC, Intel Xeon)."]}